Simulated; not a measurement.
{"formula": "Cr4SnGeN2", "space_group": "P-6m2", "property": "Mössbauer parameters", "of": {"nucleus": "119Sn"}, "method": {"name": "r²SCAN", "program": "dft", "known_error": "In our tests its isomer shifts missed 27 measured ones by 0.12 mm/s on average, and its splittings were typically a quarter off, and too large for tin(II)."}, "notes": ["The parameters are for atoms at rest. Velocities are for the γ ray of 23.87 keV. The splitting has the sign of eQVzz, for the excited level's tabulated quadrupole moment Q of −132 mb (Stone, IAEA, INDC(NDS)-0833, 2021).", "The hyperfine field rests on the calculated magnetic order, leaves out its orbital and dipolar parts, and isn't given as a value. At Sb in Pd₂MnSb it was 15% too large (Phys. Rev. C 13, OSTI 7362589).", "The isomer shift is against CaSnO₃ or SnO₂, from the density at the nucleus by a straight line that is fitted to the measured shifts of 27 sites. How well it ranks similar crystals hasn't been tested.", "Spin–orbit coupling is left out, which can move the gradients at and beside Sn. In our tests it moved some heavy elements' by next to nothing, and Bi's in Bi₂Se₃ by over half.", "The gradients are those of the magnetic state, whose order, uneven filling of the orbitals or slight distortion can give a site a gradient or an asymmetry that the structure's symmetry forbids.", "The remaining notes are on the crystal's structure and ground state.", "r²SCAN can give a metal moments that are too large, or that the real one lacks, and can choose the wrong order.", "r²SCAN's large moments on Cr made several metals' volumes over 5% too large in our tests.", "r²SCAN puts the magnetic metals Cr, Fe and Co too low in energy beside many of their compounds, so this crystal's energy above the hull may be too high."], "structure": {"cell": {"a": 3.061, "c": 12.484}, "sites": [["Cr", "2g", 0, 0, 0.3441], ["Cr", "2h", "1/3", "2/3", 0.1801], ["Sn", "1a", 0, 0, 0], ["Ge", "1d", "1/3", "2/3", 0.5], ["N", "2i", "2/3", "1/3", 0.2533]], "relaxed_in": "r²SCAN", "starting_structure": "a calculated one from the Open Quantum Materials Database"}, "values": {"sites": {"Sn": {"isomer_shift_mm_per_s": 1.88, "quadrupole_splitting_mm_per_s": 1.85, "Vzz_1e21_V_per_m2": -22.3, "asymmetry": 0, "Vzz_axis": "along c", "contact_hyperfine_field_T": null}}}, "ground_state": {"method": "r²SCAN", "program": "dft", "energy_above_hull_meV_per_atom": 120, "magnetic_order": "antiferromagnetic"}, "notes_on_the_results": {"notes": ["At Sn the calculation gives a contact hyperfine field of zero.", "By Löwdin's projections, Sn's valence shell holds 1.37 s and 2.88 p electrons, of which the p orbital along the axis of Vzz holds 1.19 electrons, and the two across it 0.84 each on average. These counts move charge from anions to cations, so they compare only between sites with like neighbours, and to about 0.03 electron. In our tests such counts followed large changes of a gradient, but not always those of about 10%. In a few test crystals an s electron was worth about +3.6 mm/s of shift, and a p electron −0.4."]}, "run_times": {"this_property": ["r²SCAN single point with electric field gradients, 2 runs (8 atoms, spin-polarised): 66 s (5,103 k-points) and 85 s (2,205 k-points) on 16 vCPUs.", "r²SCAN single point (8 atoms, 1,024 k-points, spin-polarised): 67 s on 16 vCPUs (Intel Xeon).", "Together these used 58 vCPU-minutes."]}}